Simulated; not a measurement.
{"formula": "Ti(SO4)2", "space_group": "R3", "property": "relaxed structure and formation energy", "method": {"name": "r²SCAN", "program": "dft", "known_error": "On oxides and halides in our tests, it missed measured formation enthalpies by 0.07 eV per atom and volumes by 1% on average. Its competing phases and elements may have used any of our builds. Put on one zero, their energies agreed within 0.13 meV per atom in nine of ten, but about one magnetic run in fifty ended in another state."}, "notes": ["A learned potential took the relaxation's first steps, and DFT finished it. No distortion of lower symmetry was looked for, except any that an order of spins or orbitals brings, so the crystal may be unstable against one.", "The hull is built from a list of measured and predicted phases of these elements, in the same method. Most of those were relaxed by a learned potential and then loosely by DFT, which in a few left the potential's cell as it was.", "In our tests the cohesive energies of 22 transition metals missed by 0.4 eV per atom on average, and a compound carries its elements' errors in proportion.", "A label such as Ti1 counts that element's sites, in the structure's order.", "The relaxed crystal is itself among the listed phases, one from the Materials Project.", "The gap in r²SCAN is typically 20 to 30% too narrow, by our tests."], "values": {"formation_energy_eV_per_atom": -1.851, "energy_above_hull_meV_per_atom": 22, "cohesive_energy_eV_per_atom": 4.88, "band_gap_eV": 2.75, "gap_is_direct": false, "least_direct_gap_eV": 2.81, "density_g_per_cm3": 2.66, "volume_Å3_per_atom": 13.6, "magnetic_order": "none", "dimensions_of_bonding": 3, "is_polar": true, "nearest_neighbours_Å": {"S–O": 1.41, "Ti–O": 1.91}, "neighbours": {"Ti1 and Ti2": "6 O at 1.91 to 1.96 Å [TiO₆ octahedron, angles 85 to 96°]", "Ti3": "6 O (3 at 1.93 and 3 at 1.98 Å) [TiO₆ octahedron]", "S1 and S2": "4 O at 1.41 to 1.52 Å", "O1, O2, O3, O4, O7 and O8": "1 S at 1.49 to 1.52 Å and 1 Ti at 1.91 to 1.98 Å (S–O–Ti 139 to 168°)", "O5 and O6": "1 S at 1.41 Å"}, "lowest_mixture_of_other_formulas": [{"formula": "TiO(SO4)", "space_group": "C2/c", "share_of_atoms": 0.636, "formation_energy_eV_per_atom": -2.221, "structure_is_from": "the Materials Project"}, {"formula": "SO3", "space_group": "P2_1/c", "share_of_atoms": 0.364, "formation_energy_eV_per_atom": -1.117, "structure_is_from": "the Materials Project"}], "energy_above_that_mixture_meV_per_atom": -32}, "structure": {"cell": {"a": 8.244, "c": 22.873}, "sites": [["Ti", "3a", 0, 0, 0], ["Ti", "3a", 0, 0, 0.1995], ["Ti", "3a", 0, 0, 0.5015], ["S", "9b", 0.0056, 0.2969, 0.1027], ["S", "9b", 0.0532, 0.6666, 0.2694], ["O", "9b", 0.0341, 0.2103, 0.0486], ["O", "9b", 0.0421, 0.8291, 0.2441], ["O", "9b", 0.0787, 0.8602, 0.5539], ["O", "9b", 0.1491, 0.6715, 0.6147], ["O", "9b", 0.1522, 0.4447, 0.4281], ["O", "9b", 0.1689, 0.7233, 0.3194], ["O", "9b", 0.1857, 0.4518, 0.8153], ["O", "9b", 0.2016, 0.4422, 0.1217]], "relaxed_in": "r²SCAN", "before_relaxation": {"source": "a calculated one from the Materials Project", "space_group": "R3", "cell": {"a": 8.212, "c": 22.866}, "sites": [["Ti", "3a", 0, 0, 0], ["Ti", "3a", 0, 0, 0.1988], ["Ti", "3a", 0, 0, 0.5015], ["S", "9b", 0.0043, 0.2974, 0.1025], ["S", "9b", 0.0539, 0.6674, 0.2694], ["O", "9b", 0.0321, 0.2108, 0.0485], ["O", "9b", 0.0431, 0.8294, 0.2437], ["O", "9b", 0.0796, 0.8607, 0.5541], ["O", "9b", 0.1477, 0.6709, 0.615], ["O", "9b", 0.1542, 0.4445, 0.4283], ["O", "9b", 0.1704, 0.7254, 0.319], ["O", "9b", 0.1861, 0.45, 0.8147], ["O", "9b", 0.201, 0.4412, 0.1217]]}}, "notes_on_the_results": {"notes": ["Through its 6 O, each Ti shares corners with 6 S. Through its 4 O, each S shares corners with 3 Ti.", "The formation energy is relative to ω-Ti (lower in r²SCAN than its usual form), orthorhombic S₈ and O₂ molecules.", "The crystal lies 22 meV per atom above another structure of this formula, one from our own calculations in space group P-3. That structure has a formation energy of −1.873 eV per atom and 12.7 Å³ per atom, and is listed with 11 atoms in its primitive cell. On its own mesh of k-points, that structure's gap is 2.8 eV in r²SCAN.", "No moments survive from a start with parallel spins.", "The band gap is indirect, from a point near k = (0.07, 0.4, 0.07) to the zone-boundary point k = (0, 0, 1.5). The least direct gap lies at the zone-boundary point k = (0, 0.5, 1). Here k is in the reciprocal axes of the conventional cell."]}, "run_times": {"relaxation_and_ground_state": ["The learned potential PET-MAD, first guess at the structure, which DFT may not use (33 atoms): 19 s on 4 vCPUs (AMD EPYC).", "r²SCAN single point, 2 runs (33 atoms): 10 s (25 k-points, spin-polarised) and 13 s (98 k-points) on 16 vCPUs (AMD EPYC).", "r²SCAN relaxation (33 atoms, 25 k-points, 9 steps): 16 s on 16 vCPUs (AMD EPYC).", "r²SCAN single point with band energies, 2 runs (33 atoms, 25 k-points): 21 s (bands at 44 k-points) and 22 s (bands at 48 k-points) on 16 vCPUs (AMD EPYC).", "r²SCAN single point with band energies (33 atoms, 25 k-points, bands at 7 k-points): 26 s on 4 vCPUs (AMD EPYC).", "Together these used 25 vCPU-minutes."]}}